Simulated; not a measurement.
{"formula": "Ti2Cr", "space_group": "Cmcm", "property": "relaxed structure and formation energy", "method": {"name": "r²SCAN", "program": "dft", "known_error": "On magnetic metals in our tests, it missed measured formation enthalpies by 0.08 eV per atom and volumes by 2% on average. Its competing phases and elements may have used any of our builds. Put on one zero, their energies agreed within 0.13 meV per atom in nine of ten, but about one magnetic run in fifty ended in another state."}, "notes": ["A learned potential took the relaxation's first steps, and DFT finished it. No distortion of lower symmetry was looked for, except any that an order of spins or orbitals brings, so the crystal may be unstable against one.", "The hull is built from a list of measured and predicted phases of these elements, in the same method. Most of those were relaxed by a learned potential and then loosely by DFT, which in a few left the potential's cell as it was.", "In our tests the cohesive energies of 22 transition metals missed by 0.4 eV per atom on average, and a compound carries its elements' errors in proportion.", "The states at the Fermi level are averaged over about 0.1 eV.", "A label such as Ti1 counts that element's sites, in the structure's order.", "The formation energy is relative to ω-Ti (lower in r²SCAN than its usual form) and antiferromagnetic bcc Cr.", "Our list of phases has no other structure of this formula, so none was compared.", "r²SCAN puts the magnetic metals Cr, Fe and Co too low in energy beside many of their compounds, so one that has been made can seem unstable, most of all where that element is among its competing phases. In our tests, the formation energies of CoSb, Co₂P, Zr₂Co, HfCo₂, FeGe, FeSi and Cr₃Si lay about 0.1 to 0.2 eV per atom above measured ones, but those of Pt's alloys with Cr or Fe (CrPt₃, FePt, FePt₃ and Fe₃Pt) lay about as far below.", "r²SCAN can give a metal moments that are too large, or that the real one lacks, and can choose the wrong order.", "r²SCAN's large moments on Cr made several metals' volumes over 5% too large in our tests."], "caution": "Some of these results are doubtful; see the notes after them.", "values": {"formation_energy_eV_per_atom": 0.078, "energy_above_hull_meV_per_atom": 78, "cohesive_energy_eV_per_atom": 4.21, "band_gap_eV": 0.0, "states_at_fermi_level_per_eV_per_atom": 0.72, "unenhanced_sommerfeld_coefficient_mJ_per_K2_per_mol_of_atoms": 1.71, "density_g_per_cm3": 4.98, "volume_Å3_per_atom": 16.42, "magnetic_order": "antiferromagnetic", "kind_of_order_is_decided_in_this_method": true, "net_moment_μB_per_formula_unit": 0.0, "dimensions_of_bonding": 3, "is_polar": false, "nearest_neighbours_Å": {"Ti–Cr": 2.76, "Ti–Ti": 2.76}, "neighbours": {"Ti1": "6 Cr (4 at 2.76 and 2 at 2.77 Å) and 8 Ti (2 at 2.76 and 6 at 3.17 to 3.26 Å)", "Ti2": "10 Ti (6 at 2.76, 2 at 3.17 and 2 at 3.19 Å) and 4 Cr (2 at 2.82 and 2 at 3.26 Å)", "Cr": "10 Ti (8 at 2.76 to 2.82 and 2 at 3.26 Å) and 4 Cr (2 at 3.13 and 2 at 3.19 Å)"}, "lowest_mixture_of_other_formulas": [{"formula": "Ti", "share_of_atoms": 0.667}, {"formula": "Cr", "share_of_atoms": 0.333}], "energy_above_that_mixture_meV_per_atom": 78}, "structure": {"cell": {"a": 3.19, "b": 13.687, "c": 4.512}, "sites": [["Ti", "4c", 0, 0.086, 0.25], ["Ti", "4c", 0, 0.7509, 0.25], ["Cr", "4c", 0, 0.4206, 0.25]], "relaxed_in": "r²SCAN", "before_relaxation": {"source": "a calculated one from the Open Quantum Materials Database", "space_group": "Cmcm", "cell": {"a": 3.054, "b": 12.753, "c": 4.591}, "sites": [["Ti", "4c", 0, 0.0733, 0.25], ["Ti", "4c", 0, 0.7731, 0.25], ["Cr", "4c", 0, 0.4217, 0.25]]}}, "notes_on_the_results": {"notes": ["In its magnetic order, a distortion strains the crystal by up to 0.5% and shifts atoms by up to 0.04 Å, which is averaged out in the structure that is given."]}, "run_times": {"relaxation_and_ground_state": ["The learned potential PET-OMat, first guess at the structure, which DFT may not use (6 atoms): 7 s on 4 vCPUs (AMD EPYC).", "r²SCAN single point, 6 runs (6 atoms, spin-polarised): from 10 s (135 k-points) to 3.7 min (480 k-points, light settings) on 4 vCPUs, summing to 8.8 min.", "r²SCAN relaxation, 3 runs (6 atoms, spin-polarised): from 20 s (384 k-points, 8 steps) to 66 s (972 k-points, 5 steps) on 4 vCPUs, summing to 2.2 min.", "r²SCAN single point, 8 runs (6 atoms): from 6 s (450 k-points, light settings) to 30 s (972 k-points, spin-polarised) on 4 vCPUs (AMD EPYC), summing to 2.1 min.", "r²SCAN single point, 17 runs (spin-polarised): from 9 s (12 atoms, 240 k-points, light settings) to 50 s (24 atoms, 180 k-points, light settings) on 16 vCPUs, summing to 4.6 min.", "r²SCAN single point (6 atoms, 972 k-points, spin-polarised): 36 s on 4 vCPUs (Intel Xeon Platinum 8259CL).", "r²SCAN relaxation, 6 runs (spin-polarised): from 13 s (6 atoms, 360 k-points, 8 steps) to 80 s (24 atoms, 120 k-points, 10 steps) on 16 vCPUs (AMD EPYC), summing to 3.1 min.", "r²SCAN single point with band energies (12 atoms, 448 k-points, bands at 344 k-points, spin-polarised): 45 s on 16 vCPUs (AMD EPYC).", "Together these used 3.2 vCPU-hours."]}}